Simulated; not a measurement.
{"formula": "BaCr10O15", "space_group": "Cmce", "property": "electric field gradients and quadrupole couplings", "method": {"name": "r²SCAN+U (U = 1 eV on Cr)", "program": "dft", "known_error": "In our tests on 74 crystals, none a known magnet or with a U, 83 quadrupole couplings lay typically 10% from the measured ones, but small ones can be far off, and in four salts with nearly degenerate d orbitals Fe's Mössbauer splittings were mostly 1.6 to 3 times too large."}, "notes": ["The gradients are for atoms at rest. Vzz is the tensor's principal value of largest size. A coupling is the size of eQVzz/h, for the isotope's tabulated quadrupole moment Q (Stone, IAEA, INDC(NDS)-0833, 2021). A site's number counts its element's sites in the structure's order.", "The remaining notes are on the crystal's structure and ground state.", "In our tests on oxides, the gap in r²SCAN with a U missed measured ones by 0.5 eV on average, and was about as often too wide as too narrow.", "r²SCAN+U can choose the wrong magnetic order, or give one to a crystal that really has none."], "caution": "Some of these results are doubtful; see the notes after them.", "values": {"sites": {"Ba": {"Vzz_1e21_V_per_m2": -12.9, "asymmetry": 0.39, "isotope": "137Ba", "quadrupole_coupling_size_MHz": 73.8, "highest_NQR_line_MHz": 37.8}, "Cr1": {"Vzz_1e21_V_per_m2": -6.24, "asymmetry": 0.25, "isotope": "53Cr", "quadrupole_coupling_size_MHz": 22.6, "highest_NQR_line_MHz": 11.4}, "Cr2": {"Vzz_1e21_V_per_m2": 3.12, "asymmetry": 0.76, "isotope": "53Cr", "quadrupole_coupling_size_MHz": 11.3, "highest_NQR_line_MHz": 6.18}, "Cr3": {"Vzz_1e21_V_per_m2": 1.18, "asymmetry": 0.81, "isotope": "53Cr", "quadrupole_coupling_size_MHz": 4.27, "highest_NQR_line_MHz": 2.35}, "O1": {"Vzz_1e21_V_per_m2": 2.11, "asymmetry": 0.22, "Vzz_axis": "at 46° to its shortest bond (to Cr)", "isotope": "17O", "quadrupole_coupling_size_MHz": 1.31, "highest_NQR_line_MHz": 0.388}, "O2": {"Vzz_1e21_V_per_m2": 3.64, "asymmetry": 0.49, "Vzz_axis": "towards a neighbouring Cr", "isotope": "17O", "quadrupole_coupling_size_MHz": 2.26, "highest_NQR_line_MHz": 0.649}, "O3": {"Vzz_1e21_V_per_m2": -5.52, "asymmetry": 0.2, "Vzz_axis": "at 72° to its shortest bond (to Cr)", "isotope": "17O", "quadrupole_coupling_size_MHz": 3.42, "highest_NQR_line_MHz": 1.02}, "O4": {"Vzz_1e21_V_per_m2": -4.8, "asymmetry": 0.33, "Vzz_axis": "at 82° to its shortest bond (to Cr)", "isotope": "17O", "quadrupole_coupling_size_MHz": 2.97, "highest_NQR_line_MHz": 0.873}, "O5": {"Vzz_1e21_V_per_m2": 2.7, "asymmetry": 0.66, "Vzz_axis": "towards a neighbouring Cr", "isotope": "17O", "quadrupole_coupling_size_MHz": 1.67, "highest_NQR_line_MHz": 0.468}, "O6": {"Vzz_1e21_V_per_m2": 2.19, "asymmetry": 0.08, "isotope": "17O", "quadrupole_coupling_size_MHz": 1.36, "highest_NQR_line_MHz": 0.406}}}, "structure": {"cell": {"a": 11.528, "b": 10.146, "c": 9.447}, "sites": [["Ba", "4a", 0, 0, 0], ["Cr", "8f", 0, 0.1826, 0.3651], ["Cr", "16g", 0.1265, 0.0838, 0.6422], ["Cr", "16g", 0.2453, 0.1642, 0.1167], ["O", "4b", 0.5, 0, 0], ["O", "8d", 0.2553, 0, 0], ["O", "8e", 0.25, 0.3164, 0.25], ["O", "8f", 0, 0.1473, 0.7577], ["O", "16g", 0.1295, 0.2367, 0.5037], ["O", "16g", 0.1308, 0.091, 0.2577]], "relaxed_in": "r²SCAN+U (U = 1 eV on Cr)", "starting_structure": "a measured one from the Crystallography Open Database"}, "ground_state": {"method": "r²SCAN+U", "program": "dft", "energy_above_hull_meV_per_atom": 39, "magnetic_order": "antiferromagnetic"}, "notes_on_the_results": {"notes": ["By Löwdin's projections, O2's p orbital along the axis of Vzz holds 1.64 electrons, and the two across it 1.73 each on average; O3's p orbital along the axis of Vzz holds 1.76 electrons, and the two across it 1.64 each on average; O4's p orbital along the axis of Vzz holds 1.76 electrons, and the two across it 1.65 each on average. These counts move charge from anions to cations, so they compare only between sites with like neighbours, and to about 0.03 electron. In our tests an imbalance of under 0.2 electron followed the gradient poorly.", "The gradients are those of the magnetic state, whose order, uneven filling of the orbitals or slight distortion can give a site a gradient or an asymmetry that the structure's symmetry forbids. Where it makes a site's atoms differ, the largest is given. Vzz runs from +1.93 to +2.70 at O5, from +2.12 to +2.19 at O6, from −2.13 to +3.12 at Cr2 and from −1.11 to +1.18 at Cr3. An NQR line leaves out the hyperfine field of that order, which would split it.", "Where the asymmetry is near 1, Vzz's sign and axis say little.", "The remaining notes are on the crystal's structure and ground state.", "The lowest calculated mixture of competing phases rests on the fitted energy of Cr, with which that metal's compounds are usually off by 0.1 eV for each of its atoms, and seldom by over 0.3. Alloys and other metal-rich compounds of Cr are left out in r²SCAN+U, and one of them might lower the mixture.", "In its magnetic order, a distortion strains the crystal by up to 0.4% and shifts atoms by up to 0.06 Å, which is averaged out in the structure that is given.", "The electrons with a U may settle in several states, and this is the lowest that a search found in this cell."]}, "run_times": {"this_property": ["r²SCAN+U single point with electric field gradients (104 atoms, 96 k-points, spin-polarised): 20 min on 32 vCPUs (AMD EPYC).", "r²SCAN+U single point (104 atoms, 96 k-points, spin-polarised): 11 min on 32 vCPUs (Intel Xeon).", "Together these used 17 vCPU-hours."]}}